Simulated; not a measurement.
{"formula": "LaRhGa", "space_group": "P4/nmm", "property": "optical response and colour of a metal", "method": {"name": "r²SCAN", "program": "dft", "known_error": "In our tests on 21 metals, its reflectance near 633 nm missed the measured one by 4 percentage points in the median, but by 19 to 28 in copper, TiN and AuAl₂, and in an earlier test by 38 in VN."}, "notes": ["The spectrum is that of independent particles, without local fields or spin–orbit coupling. The free electrons' damping isn't calculated, but taken as 0.1 eV. The transitions between bands are smeared by 0.1 eV, and their lifetimes, which would smooth peaks and dips, are left out.", "A reflectance is a flat surface's at normal incidence, and the colour is that of its mirror reflection in daylight. They and ε are means over polarisations. The film is free-standing and has that mean ε, and the sunlight is AM1.5G. The sphere is far smaller than the wavelength, and a value for a range is a mean over photon energy.", "r²SCAN misplaces the f levels of La, so the transitions from or to them are unreliable.", "The lowest plasmon is taken as the first energy at which ε₁ rises through zero with an ε₂ under 2, or under 5 if that zero is sharp. The strongest peak of energy loss can lie far higher. Over 8 eV ε₁ often grazes zero, so the plasmon can be many eV wide, and another zero could have counted. Its energy hasn't been tested against measurement."], "caution": "The crystal's structure or ground state is in some doubt; see the notes after the results.", "structure": {"origin_choice": 2, "cell": {"a": 4.333, "c": 7.193}, "sites": [["La", "2c", 0.25, 0.25, 0.3079], ["Rh", "2a", 0.75, 0.25, 0], ["Ga", "2c", 0.25, 0.25, 0.8143]], "relaxed_in": "r²SCAN", "starting_structure": "a calculated one from the Alexandria database"}, "values": {"unscreened_plasma_energy_of_free_electrons_eV": 3.54, "least_unscreened_plasma_energy_over_polarisations_eV": 3.35, "polarisation_of_plasmon_and_onset": "along c", "lowest_plasmon_eV": 12.49, "interband_onset_eV": null, "reflectance_percent": {"450 nm": 50, "550 nm": 54, "633 nm": 53, "650 nm": 54}, "permittivity_at_633_nm": {"ε1": 0.17, "ε2": 21}, "interband_ε2": {"0.5 eV": 27, "0.75 eV": 32, "1 eV": 25, "1.25 eV": 21, "1.5 eV": 25, "2 eV": 20, "3 eV": 11, "5 eV": 6.7}, "colour_CIELAB": {"L*": 78, "a*": -2, "b*": 3, "C*": 3}, "sunlight_absorbed_by_an_opaque_piece_percent": 46, "daylight_through_a_10_nm_film_percent": 24, "width_of_hyperbolic_range_eV": 0.0, "absorption_of_a_small_sphere_in_water_um2_per_um3": {"400 to 700 nm": 17, "700 to 1350 nm": 5.3}, "mean_interband_ε2_from_800_to_2500_nm": 25}, "ground_state": {"method": "r²SCAN", "program": "dft", "energy_above_hull_meV_per_atom": 44, "magnetic_order": "none"}, "notes_on_the_results": {"notes": ["The free electrons' plasma energy is 3.54 eV (3.3 across c and 3.9 along c). The plasmon is given for light polarised along c, where the crystal conducts best. That polarisation's ε₁ first rises through zero at 1.23 eV, but with an ε₂ of 17 that is too damped to count as a plasmon. The lowest zero that is sharp, or has little loss, is the plasmon at 12.49 eV.", "Up to 8 eV, the mean ε₂ of the transitions between bands has a local peak of 27 at 1.6 eV. For light polarised along c, the ε₂ of the transitions between bands is already over 1 at 0.3 eV, the lowest energy that is looked at, so no onset is given. A clear window, in which it stays under 1 just above the plasmon, is looked for only where the plasmon lies under 5 eV.", "At 633 nm, by axis, ε is 0.39 + 25i across c and −0.26 + 13i along c. Depending on the polarisation, it reflects 57% across c and 47% along c, a contrast of 10 points.", "The absorption of a small sphere of it in water has no strong, clear peak between 0.5 and 5 eV, but rises to 77 μm² per μm³ by 5 eV. The sphere's plasmon needs ε₁ near −3.5 and a small ε₂.", "From 2.01 eV to 3.84 eV, ε₁ is negative for one polarisation and positive for another, and that is the widest of several such stretches. But to count as hyperbolic it has to be larger in size than ε₂ in both, and no such range is 0.05 eV wide. Within that stretch it comes nearest at 2.42 eV, where ε is −8.4 + 16i across c and 5.0 + 9.6i along c.", "The remaining notes are on the crystal's structure and ground state.", "The crystal lies 44 meV per atom above another structure of this formula, one built by analogy with a form of CeRhGa, in space group Pnma."]}, "run_times": {"this_property": ["r²SCAN single point with independent-particle optics (6 atoms, 400 k-points, 100-point k-mesh for the optics, 115 bands, k·p interpolation between the k-points): 78 s on 4 vCPUs (Intel Xeon)."]}}